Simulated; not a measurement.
{"formula": "Nb5CrRu4", "space_group": "P4/mmm", "property": "Bader charges", "method": {"name": "r²SCAN, with Bader's analysis of the density", "program": "our DFT code", "known_error": "In our tests on over 100 crystals, our DFT code's and VASP's mean charges of an element differed by 0.01 e in the median, and by about 0.3 e at most, in perchlorates, where our DFT code's match a calculation with all the electrons."}, "notes": ["Sites are numbered by element in the order of the structure's list, and are given only where an element's atoms differ by 0.05 e or more.", "A Bader charge is not an oxidation state: in a salt it's usually smaller, and in an alloy it also counts how the atoms share the space.", "Our own script averages the atoms' charges, and gives any maximum of the density on a bond between two like atoms of a non-metal or metalloid to those atoms.", "Electrons between the atoms, as in an electride, count as an atom's unless the density has a maximum there.", "The remaining notes are on the crystal's structure and ground state.", "r²SCAN puts the magnetic metals Cr, Fe and Co too low in energy beside many of their compounds, so one that has been made can seem unstable, most of all where that element is among its competing phases."], "caution": "The crystal's structure or ground state is in some doubt; see the notes after the results.", "values": {"mean_charges_e": {"Nb": 0.99, "Cr": -0.29, "Ru": -1.16}, "charges_of_unlike_sites_e": {"Nb1": 1.01, "Nb2": 1.22, "Nb3": 0.75}, "mean_basin_volumes_Å3": {"Nb": 13.8, "Cr": 13.2, "Ru": 18.5}}, "structure": {"cell": {"a": 3.097, "c": 16.285}, "sites": [["Nb", "1a", 0, 0, 0], ["Nb", "2g", 0, 0, 0.2055], ["Nb", "2g", 0, 0, 0.4081], ["Cr", "1d", 0.5, 0.5, 0.5], ["Ru", "2h", 0.5, 0.5, 0.1137], ["Ru", "2h", 0.5, 0.5, 0.3056]], "relaxed_in": "r²SCAN", "starting_structure": "a calculated one from the Alexandria database"}, "ground_state": {"method": "r²SCAN", "program": "our DFT code", "energy_above_hull_meV_per_atom": 66, "magnetic_order": "ferromagnetic", "kind_of_order_is_decided_in_this_method": false}, "notes_on_the_results": {"notes": ["The remaining notes are on the crystal's structure and ground state.", "The magnetic order is undecided, since the lowest states are too close to rank with confidence. DFT often gives a metal weak moments that the real one lacks, so this one's may not be real."]}, "run_times": {"this_property": ["Our DFT code, r²SCAN single point with Bader charges (10 atoms, 576 k-points, spin-polarised): 29 s on 16 vCPUs (AMD EPYC)."]}}